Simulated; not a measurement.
{"formula": "InTa3O9", "space_group": "Pnma", "property": "band gap", "method": {"name": "HSE06, without phonons or spin–orbit coupling, but for the values that name the coupling", "program": "dft", "known_error": "In our tests on 25 oxides of early transition metals to which it gave 2 to 4 eV, HSE06 missed the measured gap, mostly an edge of absorption, by 0.4 eV on average, and was usually too wide."}, "notes": ["HSE06's band edges were sought on its k-mesh, at points where the ground state's bands lie at or near their edges, and where its own levels pointed to a narrower gap. So a place that symmetry doesn't fix is usually taken from those bands, and is only rough.", "The change that spin–orbit coupling makes to the gap is from HSE06 made self-consistent with it.", "Coordinates of k are in the reciprocal axes of the conventional cell."], "caution": "The crystal's structure or ground state is in some doubt; see the notes after the results.", "structure": {"cell": {"a": 6.339, "b": 7.514, "c": 12.391}, "sites": [["In", "4c", 0.0558, 0.25, 0.4648], ["Ta", "4a", 0, 0, 0], ["Ta", "8d", 0.1963, 0.0025, 0.7121], ["O", "4c", 0.1457, 0.25, 0.6578], ["O", "4c", 0.2988, 0.25, 0.2011], ["O", "4c", 0.4096, 0.25, 0.4719], ["O", "8d", 0.0077, 0.0522, 0.8424], ["O", "8d", 0.1099, 0.0399, 0.3338], ["O", "8d", 0.2043, 0.5498, 0.5358]], "relaxed_in": "r²SCAN", "starting_structure": "a calculated one from the Alexandria database"}, "values": {"band_gap_eV": 3.84, "gap_type": "indirect", "valence_top_at": "Γ", "conduction_bottom_at": "near k = (0.47, 0, 0)", "least_direct_gap_eV": 4.05, "least_direct_gap_at": "Γ", "band_gap_with_spin_orbit_eV": 3.82, "least_direct_gap_with_spin_orbit_eV": 4.02}, "ground_state": {"method": "r²SCAN", "program": "dft", "energy_above_hull_meV_per_atom": 91, "band_gap_eV": 2.82, "band_gap_with_spin_orbit_eV": 2.81, "magnetic_order": "none"}, "notes_on_the_results": {"notes": ["The remaining notes are on the crystal's structure and ground state.", "Another structure of this formula, one from the Materials Project in space group P2_1/m, lies 36 meV per atom below the crystal."]}, "run_times": {"this_property": ["HSE06 single point with band energies (52 atoms, 18 k-points, bands at 8 k-points): 84 s on 32 vCPUs (Intel Xeon).", "HSE06 single point with band energies (52 atoms, 8 k-points, bands at 2 k-points): 22 s on 16 vCPUs (AMD EPYC).", "HSE06+SOC single point with band energies (52 atoms, 8 k-points, bands at 2 k-points): 5.2 min on 32 vCPUs (Intel Xeon).", "Together these used 3.6 vCPU-hours."]}}